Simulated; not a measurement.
{"series": "Ions by the loss of L from Co(acac)L (L neutral), in the gas", "what_changes": "the ligand L", "about": "These values are gathered from the members' own records, and the series may have further members that aren't given here. A pair of members is compared in the methods that have both. The methods disagree on it if two put it in opposite orders, each by more than any stated margin, and it's otherwise too close to tell if one is within that margin. Signs are counted likewise. A percentage is null where the mean size is within the margin. Agreement between methods doesn't show that they're right.", "quantities": [{"quantity": "the threshold at 0 K of dissociative ionisation, in eV", "methods_and_checks": ["A threshold is the least energy that an electron has to bring for the parts at rest, with no barrier or resonance calculated, and a negative one means that the step gives out energy. Single points in PySCF, in a triple-zeta basis with diffuse functions (quadruple zeta for CCSD(T)), on ωB97X-D3(BJ) structures, with a shared spin–orbit shift and, unless the value is vertical, zero-point energy. A member may never have been made. Each ion has the lowest form that any start reached. Other isomers weren't searched for, and may lie lower. The check that follows covers only the members that are marked as within it. On 16 measured thresholds of dissociative ionisation (of halomethanes, three hydrides and three carbonyls), ωB97M-V is off by a mean of 0.25 eV (2.1%), which passes the limit of 3% that was set beforehand, as do its trends."], "members": [{"member": "e⁻ + Co(acac)(C4H6) → Co(acac)⁺ + 1,3-C4H6 + 2 e⁻ (L = C4H6, butadiene)", "note": "In ωB97M-V, Co(acac)(C4H6) is a mixture of spins (⟨S²⟩ is 2.17, against 2.00 for a pure triplet), and no energy is corrected for that.", "ωB97M-V": 8.5, "PBE0-D3(BJ)": 8.54, "r²SCAN-D4": 9.03, "B2GP-PLYP-D3(BJ)": 8.2}, {"member": "e⁻ + Co(acac)(C2H4) → Co(acac)⁺ + C2H4 + 2 e⁻ (L = C2H4, ethylene)", "note": "In the reference determinant of B2GP-PLYP-D3(BJ), Co(acac)(C2H4) is a mixture of spins (⟨S²⟩ is 2.52, against 2.00 for a pure triplet), which makes B2GP-PLYP-D3(BJ) less sure.", "ωB97M-V": 8.17, "PBE0-D3(BJ)": 8.24, "r²SCAN-D4": 8.63, "B2GP-PLYP-D3(BJ)": 7.92}, {"member": "e⁻ + Co(acac)(CO) → Co(acac)⁺ + CO + 2 e⁻ (L = CO, carbonyl)", "ωB97M-V": 8.2, "PBE0-D3(BJ)": 8.4, "r²SCAN-D4": 8.95, "B2GP-PLYP-D3(BJ)": 8.82}], "agreement": {"margin": 0.05, "all methods": {"on_each_member's_sign": {"agree": 3, "disagree": 0}, "on_each_pair's_order": {"agree": 1, "disagree": 1, "too_close_to_tell": 1}}, "PBE0-D3(BJ) against ωB97M-V": {"on_each_member's_sign": {"agree": 3, "disagree": 0}, "on_each_pair's_order": {"agree": 2, "disagree": 0, "too_close_to_tell": 1}, "mean_difference": 0.103, "mean_absolute_difference_as_percent_of_the_mean_size": 1.2, "mean_absolute_difference_in_changes_between_members_as_percent_of_their_mean_size": 48.5}, "r²SCAN-D4 against ωB97M-V": {"on_each_member's_sign": {"agree": 3, "disagree": 0}, "on_each_pair's_order": {"agree": 2, "disagree": 0, "too_close_to_tell": 1}, "mean_difference": 0.58, "mean_absolute_difference_as_percent_of_the_mean_size": 7.0, "mean_absolute_difference_in_changes_between_members_as_percent_of_their_mean_size": 87.9}, "B2GP-PLYP-D3(BJ) against ωB97M-V": {"on_each_member's_sign": {"agree": 3, "disagree": 0}, "on_each_pair's_order": {"agree": 1, "disagree": 1, "too_close_to_tell": 1}, "mean_difference": 0.0233, "mean_absolute_difference_as_percent_of_the_mean_size": 4.7, "mean_absolute_difference_in_changes_between_members_as_percent_of_their_mean_size": 278.8}}}, {"quantity": "the threshold at 0 K of dissociative attachment, with the electron on what remains, in eV", "methods_and_checks": ["A threshold is the least energy that an electron has to bring for the parts at rest, with no barrier or resonance calculated, and a negative one means that the step gives out energy. Single points in PySCF, in a triple-zeta basis with diffuse functions (quadruple zeta for CCSD(T)), on ωB97X-D3(BJ) structures, with a shared spin–orbit shift and, unless the value is vertical, zero-point energy. A member may never have been made. Each ion has the lowest form that any start reached. Other isomers weren't searched for, and may lie lower. Thresholds of attachment aren't checked against measurements."], "members": [{"member": "e⁻ + Co(acac)(C4H6) → Co(acac)⁻ + 1,3-C4H6 (L = C4H6, butadiene)", "note": "In ωB97M-V, Co(acac)(C4H6) is a mixture of spins (⟨S²⟩ is 2.17, against 2.00 for a pure triplet), and no energy is corrected for that.", "ωB97M-V": 1.57, "PBE0-D3(BJ)": 1.63, "r²SCAN-D4": 1.83, "B2GP-PLYP-D3(BJ)": 1.44}, {"member": "e⁻ + Co(acac)(C2H4) → Co(acac)⁻ + C2H4 (L = C2H4, ethylene)", "note": "In the reference determinant of B2GP-PLYP-D3(BJ), Co(acac)(C2H4) is a mixture of spins (⟨S²⟩ is 2.52, against 2.00 for a pure triplet), which makes B2GP-PLYP-D3(BJ) less sure.", "ωB97M-V": 1.24, "PBE0-D3(BJ)": 1.32, "r²SCAN-D4": 1.42, "B2GP-PLYP-D3(BJ)": 1.16}, {"member": "e⁻ + Co(acac)(CO) → Co(acac)⁻ + CO (L = CO, carbonyl)", "ωB97M-V": 1.27, "PBE0-D3(BJ)": 1.49, "r²SCAN-D4": 1.74, "B2GP-PLYP-D3(BJ)": 2.06}], "agreement": {"margin": 0.05, "all methods": {"on_each_member's_sign": {"agree": 3, "disagree": 0}, "on_each_pair's_order": {"agree": 1, "disagree": 1, "too_close_to_tell": 1}}, "PBE0-D3(BJ) against ωB97M-V": {"on_each_member's_sign": {"agree": 3, "disagree": 0}, "on_each_pair's_order": {"agree": 2, "disagree": 0, "too_close_to_tell": 1}, "mean_difference": 0.12, "mean_absolute_difference_as_percent_of_the_mean_size": 8.8, "mean_absolute_difference_in_changes_between_members_as_percent_of_their_mean_size": 48.5}, "r²SCAN-D4 against ωB97M-V": {"on_each_member's_sign": {"agree": 3, "disagree": 0}, "on_each_pair's_order": {"agree": 2, "disagree": 0, "too_close_to_tell": 1}, "mean_difference": 0.303, "mean_absolute_difference_as_percent_of_the_mean_size": 22.3, "mean_absolute_difference_in_changes_between_members_as_percent_of_their_mean_size": 87.9}, "B2GP-PLYP-D3(BJ) against ωB97M-V": {"on_each_member's_sign": {"agree": 3, "disagree": 0}, "on_each_pair's_order": {"agree": 1, "disagree": 1, "too_close_to_tell": 1}, "mean_difference": 0.193, "mean_absolute_difference_as_percent_of_the_mean_size": 24.5, "mean_absolute_difference_in_changes_between_members_as_percent_of_their_mean_size": 278.8}}}]}